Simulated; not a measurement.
{"formula": "Rb3U2NpTe6", "space_group": "C2/m", "property": "Bader charges", "method": {"name": "r²SCAN+rVV10, with Bader's analysis of the density", "program": "our DFT code", "known_error": "In our tests on over 100 crystals, our DFT code's and VASP's mean charges of an element differed by 0.01 e in the median, and by about 0.3 e at most, in perchlorates, where our DFT code's match a calculation with all the electrons."}, "notes": ["A Bader charge is not an oxidation state: in a salt it's usually smaller, and in an alloy it also counts how the atoms share the space.", "Our own script averages the atoms' charges, and gives any maximum of the density on a bond between two like atoms of a non-metal or metalloid to those atoms.", "The values leave out spin–orbit coupling.", "The remaining notes are on the crystal's structure and ground state.", "A partly filled 5f shell has several states in r²SCAN, and a calculation can end in one that is up to 0.1 eV per atom above the lowest, with another gap and another ranking of the magnetic orders.", "The ground state's moments on uranium and neptunium are the spins alone, without the orbital moments that spin–orbit coupling brings. The real moments on uranium and neptunium, and their order, may be quite different, or they may vanish.", "The ground state's band edges weren't searched for again with spin–orbit coupling, so its gap with that may be too wide. The ground state's two gaps alone don't show whether spin–orbit coupling has inverted the bands.", "With spin–orbit coupling a gap in r²SCAN+rVV10 is usually too narrow, unless the bands are inverted, so it needn't be nearer the real one than the gap without.", "r²SCAN+rVV10 can choose the wrong magnetic order, or give one to a crystal that really has none."], "caution": "The crystal's structure or ground state is in some doubt; see the notes after the results.", "values": {"mean_charges_e": {"Rb": 0.78, "U": 1.72, "Np": 1.68, "Te": -1.24}, "mean_basin_volumes_Å3": {"Rb": 29.9, "U": 24.9, "Np": 24.3, "Te": 50.6}}, "structure": {"cell": {"a": 8.009, "b": 13.866, "c": 8.834, "beta": 107.56}, "sites": [["Rb", "2a", 0, 0, 0], ["Rb", "4g", 0, 0.3331, 0], ["U", "4h", 0, 0.1666, 0.5], ["Np", "2d", 0, 0.5, 0.5], ["Te", "4i", 0.2364, 0, 0.7071], ["Te", "8j", 0.2352, 0.3338, 0.707]], "relaxed_in": "r²SCAN+rVV10", "starting_structure": "a calculated one from the Alexandria database"}, "ground_state": {"method": "r²SCAN+rVV10", "program": "our DFT code", "energy_above_hull_meV_per_atom": 0, "magnetic_order": "antiferromagnetic"}, "notes_on_the_results": {"notes": ["The remaining notes are on the crystal's structure and ground state.", "In r²SCAN+rVV10, a gap as narrow as this crystal's is often half the real one, or less."]}, "run_times": {"this_property": ["Our DFT code, r²SCAN+rVV10 single point with Bader charges (24 atoms, 64 k-points, spin-polarised): 77 min on 16 vCPUs (Intel Xeon)."]}}